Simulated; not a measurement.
{"formula": "BaZnF4", "space_group": "Cmc2_1", "property": "point defect", "of": {"defect": "interstitial Zn"}, "method": {"name": "DD-RSH-CAM supercell at one k-point, with the atoms held where r²SCAN left them after a search in PBEsol, and corrected for its size", "program": "VASP 6.6.1, with our DFT code for the band gap and the permittivities, and pydefect 0.10.1 for the correction"}, "notes": ["Charges from +2 to 0 were calculated, in a supercell of 48 atoms whose images lie 9.5 Å apart. There, at one mean-value k-point, away from Γ, VASP relaxed seven defect structures with PBEsol, and then, with r²SCAN, the best at each charge that the defect held. A relaxation stops, often at its first step in the second functional, once it is predicted to gain under 4 meV more in the first or 8 meV in the second, and that gain is counted. One that runs out of steps may have up to 50 meV left. The size correction (after Kumagai and Oba) uses a static permittivity of 9.7 to 16.3 by axis.", "Only its likeliest places were calculated, so a lower one may have been missed. Only the nearest neighbours are listed, so longer bonds may be left out.", "In our tests on seven alkali halides, DD-RSH-CAM's gap was within 0.45 eV of the measured one in five, and 0.8 and 1.3 eV too wide in the two fluorides. So this gap may be too wide, and levels may lie nearer one edge or both than is given.", "The remaining notes are on the crystal's structure and ground state.", "The gap of a halide in r²SCAN is typically 25 to 35% too narrow, by our tests."], "caution": "Some of these results are doubtful; see the notes after them.", "structure": {"cell": {"a": 4.212, "b": 14.497, "c": 5.823}, "sites": [["Ba", "4a", 0, 0.1463, 0], ["Zn", "4a", 0, 0.4122, 0.0375], ["F", "4a", 0, 0.0777, 0.5483], ["F", "4a", 0, 0.3012, 0.2394], ["F", "4a", 0, 0.3312, 0.767], ["F", "4a", 0, 0.4718, 0.3615]], "relaxed_in": "r²SCAN", "starting_structure": "a measured one from the Crystallography Open Database"}, "values": {"host_band_gap_eV": 11.19, "stable_charges": [2, 0], "further_charges_may_be_stable": true, "transition_levels": [{"charges": "+2/0", "above_valence_band_eV": 8.38, "below_conduction_band_eV": 2.81}]}, "ground_state": {"method": "r²SCAN", "program": "our DFT code", "energy_above_hull_meV_per_atom": 2, "magnetic_order": "none"}, "notes_on_the_results": {"notes": ["VASP then ran DD-RSH-CAM on three of the defect's structures and on the perfect cell, with the atoms held. Those are the states that were stable in r²SCAN or might become so, and the hybrid hasn't tested any other charge. The valence-band top is the perfect cell's highest level, moved by r²SCAN's step from its k-point to the true top, and the gap of 11.2 eV is DD-RSH-CAM's by our DFT code. DD-RSH-CAM's share of exact exchange falls from 100% at short range to 42% at long range, which is the inverse of the crystal's electronic permittivity, and is half way between at 0.3 Å.", "As the Fermi level rises through the gap, the defect's charge goes from +2 to 0. (+2/0) lies 8.38 eV above the valence-band top and 2.81 eV below the conduction-band bottom. It takes more than one electron at once (negative U), and there the charge +1 lies 0.72 eV higher. No negative state was found to be stable in the gap.", "Counting from the valence-band top, the study from r²SCAN's energies, in HSE06's gap of 7.1 eV, has (+2/0) at 5.18 eV. That puts (+2/0) 1.96 eV below HSE06's conduction-band bottom.", "At a charge of +2, it has 6 F at 1.94 to 2.32 Å. At a charge of 0, it has 4 F at 2.02 to 2.39 Å and 1 Zn at 2.36 Å, and one F atom has moved 1.3 Å away from it.", "At a charge of 0, DD-RSH-CAM leaves a force of 0.7 eV/Å, net of any in the perfect cell, on an atom, so that state might gain up to some tenths of an eV by relaxing.", "No run was made at a negative charge, since the search stops where PBEsol shows no level of the defect's own for more electrons, so such a state isn't ruled out."], "on_the_method": {"known_error": "This sort of defect wasn't checked systematically, but donors' levels deeper than 0.1 eV were 0.4 eV from measured ones on average, and anion vacancies' 0.2 eV."}}, "run_times": {"this_property": ["Our DFT code, r²SCAN DFPT permittivity and Born charges with their ground state (12 atoms, 48 k-points, further k-points of its own for the field's response): 9 s on 16 vCPUs (AMD EPYC).", "Our DFT code, RPA@r²SCAN dielectric matrix at one q-point with its ground state (12 atoms, 6 k-points, 742 empty bands, 150 eV screening cutoff): 25 s on 16 vCPUs (AMD EPYC).", "Our DFT code, DD-RSH-CAM single point (12 atoms, 36 k-points): 34 s on 16 vCPUs (AMD EPYC).", "Our DFT code, DD-RSH-CAM's screened stand-in single point with band energies (12 atoms, 36 k-points, bands at 3 k-points): 61 s on 16 vCPUs (AMD EPYC).", "Our DFT code, r²SCAN single point (12 atoms, 48 k-points): 11 s on 4 vCPUs (AMD EPYC).", "Our DFT code, HSE06 single point with band energies (12 atoms, 36 k-points, bands at 3 k-points): 51 s on 16 vCPUs (AMD EPYC).", "Our DFT code, r²SCAN single point with band energies (12 atoms, 135 k-points, bands at 4 k-points): 13 s on 4 vCPUs (AMD EPYC).", "Our DFT code, r²SCAN DFPT Γ-point phonons, permittivity and Born charges with their ground state (12 atoms, 48 k-points, further k-points of its own for the field's response): 24 s on 16 vCPUs (AMD EPYC).", "pydefect, finite-size charge corrections, 9 runs: 2 to 3 s each on 4 vCPUs (AMD EPYC), summing to 20 s.", "Its runs, timed or not, include those on the perfect crystal, and the semilocal search for the defect's structures."]}}